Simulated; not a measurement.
{"formula": "C42H18F8O4", "space_group": "P-1", "property": "relaxed structure and formation energy", "method": {"name": "r²SCAN+rVV10", "program": "dft", "known_error": "On molecular and organic crystals with hydrogen in our tests, none with a Hubbard U, it put 14 formation energies 0.1 eV per atom below their measured enthalpies, and made volumes 5% too small, on average. Its competing phases and elements may have used any of our builds. Put on one zero, their energies agreed within 0.13 meV per atom in nine of ten, but about one magnetic run in fifty ended in another state."}, "notes": ["The hull is built from a list of measured and predicted phases of these elements, in the same method. Most of those were relaxed by a learned potential and then loosely by DFT, which in a few left the potential's cell as it was.", "The formation energy leaves out zero-point energy, which matters with so much hydrogen.", "The cohesive energy is relative to free atoms, and not to free molecules.", "An organic compound can lie far above the hull and still keep, since its bonds change only over high barriers.", "The groups are judged by their atoms' distances, and leave out bonds to metals.", "A label such as C1 counts that element's sites, in the structure's order.", "The formation energy is relative to graphite, H₂ molecules, O₂ molecules and F₂ molecules.", "Our list of phases has no other structure of this formula, so none was compared."], "caution": "Some of these results are doubtful; see the notes after them.", "values": {"formation_energy_eV_per_atom": -0.263, "energy_above_hull_meV_per_atom": 314, "cohesive_energy_eV_per_atom": 5.6, "band_gap_eV": 1.12, "gap_is_direct": false, "least_direct_gap_eV": 1.14, "density_g_per_cm3": 1.71, "volume_Å3_per_atom": 9.96, "magnetic_order": "none", "covalent_groups_of_non_metals_per_formula_unit": {"C14H10": 1, "C14H4F4O2": 2}, "dimensions_of_bonding": 0, "is_polar": false, "nearest_neighbours_Å": {"C–H": 1.08, "C–O": 1.23, "C–F": 1.33, "C–C": 1.34}, "neighbours": {"C1, C4, C5, C6, C7, C9, C14, C16 and C20": "1 H at 1.08 to 1.09 Å and 2 C at 1.34 to 1.47 Å (C–C–C 120 to 123°)", "C2, C3, C12, C13, C17 and C18": "3 C at 1.38 to 1.48 Å", "C8, C11, C15 and C19": "1 F at 1.33 Å and 2 C at 1.37 to 1.41 Å", "C10 and C21": "1 O at 1.23 Å and 2 C at 1.47 to 1.48 Å", "H1, H2, H3, H4, H5, H6, H7, H8 and H9": "1 C at 1.08 to 1.09 Å", "O1 and O2": "1 C at 1.23 Å", "F1, F2, F3 and F4": "1 C at 1.33 Å"}, "lowest_mixture_of_other_formulas": [{"formula": "C", "share_of_atoms": 0.576}, {"formula": "(H3O)(HF)F", "space_group": "P2_1/c", "share_of_atoms": 0.389, "formation_energy_eV_per_atom": -1.46, "structure_is_from": "the Materials Project"}, {"formula": "CH4", "space_group": "I-43m", "share_of_atoms": 0.035, "formation_energy_eV_per_atom": -0.258, "structure_is_from": "the Materials Project"}], "energy_above_that_mixture_meV_per_atom": 314}, "structure": {"cell": {"a": 8.173, "b": 9.659, "c": 10.153, "alpha": 70.92, "beta": 81.36, "gamma": 71.35}, "sites": [["C", "2i", 0.0081, 0.2234, 0.3547], ["C", "2i", 0.0367, 0.4243, 0.1418], ["C", "2i", 0.065, 0.6254, 0.9275], ["C", "2i", 0.072, 0.344, 0.284], ["C", "2i", 0.0947, 0.8239, 0.7128], ["C", "2i", 0.0987, 0.5488, 0.0679], ["C", "2i", 0.1292, 0.7508, 0.8504], ["C", "2i", 0.2287, 0.292, 0.7079], ["C", "2i", 0.2308, 0.1018, 0.94], ["C", "2i", 0.232, 0.9101, 0.171], ["C", "2i", 0.2729, 0.4184, 0.6212], ["C", "2i", 0.2774, 0.2291, 0.8475], ["C", "2i", 0.2795, 0.0457, 0.076], ["C", "2i", 0.2788, 0.8596, 0.3169], ["C", "2i", 0.373, 0.4847, 0.669], ["C", "2i", 0.3715, 0.9254, 0.3632], ["C", "2i", 0.3771, 0.2986, 0.8966], ["C", "2i", 0.3774, 0.1154, 0.1246], ["C", "2i", 0.4239, 0.4256, 0.8034], ["C", "2i", 0.4249, 0.2398, 0.0358], ["C", "2i", 0.4322, 0.0539, 0.2701], ["H", "2i", 0.0367, 0.1634, 0.4632], ["H", "2i", 0.1477, 0.9177, 0.6556], ["H", "2i", 0.1516, 0.3797, 0.3353], ["H", "2i", 0.1725, 0.5885, 0.1205], ["H", "2i", 0.1537, 0.049, 0.9052], ["H", "2i", 0.2052, 0.788, 0.9034], ["H", "2i", 0.2362, 0.7634, 0.3846], ["H", "2i", 0.408, 0.8869, 0.4707], ["H", "2i", 0.499, 0.2922, 0.0742], ["O", "2i", 0.1595, 0.839, 0.1307], ["O", "2i", 0.4728, 0.895, 0.6882], ["F", "2i", 0.1357, 0.2305, 0.6586], ["F", "2i", 0.2224, 0.4817, 0.4908], ["F", "2i", 0.4158, 0.6057, 0.5817], ["F", "2i", 0.483, 0.5083, 0.1533]], "relaxed_in": "r²SCAN+rVV10", "before_relaxation": {"source": "a measured one from the Crystallography Open Database", "space_group": "P-1", "cell": {"a": 8.398, "b": 9.819, "c": 10.245, "alpha": 70.94, "beta": 81.82, "gamma": 72.29}, "sites": [["C", "2i", 0.0132, 0.2297, 0.3526], ["C", "2i", 0.0384, 0.4265, 0.1401], ["C", "2i", 0.0608, 0.6247, 0.9263], ["C", "2i", 0.0734, 0.3487, 0.2821], ["C", "2i", 0.0864, 0.8203, 0.7131], ["C", "2i", 0.0961, 0.5504, 0.0651], ["C", "2i", 0.1215, 0.7508, 0.8478], ["C", "2i", 0.2299, 0.2958, 0.7118], ["C", "2i", 0.2325, 0.1064, 0.9422], ["C", "2i", 0.2347, 0.9153, 0.1708], ["C", "2i", 0.2741, 0.4185, 0.6268], ["C", "2i", 0.2787, 0.2325, 0.8508], ["C", "2i", 0.2832, 0.0492, 0.0763], ["C", "2i", 0.2836, 0.8639, 0.3159], ["C", "2i", 0.3724, 0.4836, 0.6739], ["C", "2i", 0.3753, 0.9268, 0.3607], ["C", "2i", 0.3779, 0.2995, 0.8984], ["C", "2i", 0.3807, 0.1168, 0.1236], ["C", "2i", 0.4227, 0.4259, 0.8057], ["C", "2i", 0.4273, 0.2398, 0.0367], ["C", "2i", 0.4357, 0.0545, 0.2693], ["H", "2i", 0.038, 0.1794, 0.4469], ["H", "2i", 0.1286, 0.903, 0.6623], ["H", "2i", 0.1395, 0.3807, 0.3278], ["H", "2i", 0.1608, 0.5851, 0.1095], ["H", "2i", 0.1664, 0.0609, 0.9112], ["H", "2i", 0.1872, 0.786, 0.8908], ["H", "2i", 0.2479, 0.7826, 0.3796], ["H", "2i", 0.4033, 0.8885, 0.455], ["H", "2i", 0.4926, 0.2846, 0.0695], ["O", "2i", 0.1602, 0.8483, 0.131], ["O", "2i", 0.4717, 0.8956, 0.69], ["F", "2i", 0.1361, 0.2349, 0.6643], ["F", "2i", 0.2241, 0.4814, 0.4959], ["F", "2i", 0.4151, 0.6042, 0.5862], ["F", "2i", 0.4834, 0.5101, 0.1509]]}}, "measured": ["Measured at 173 K: a = 8.398 Å, b = 9.819 Å, c = 10.245 Å, α = 70.94°, β = 81.82° and γ = 72.29° (Chen et al., CrystEngComm, 2013; COD 7210229). The relaxed volume is 5.7% smaller. In the measured cell, the relaxed fractional coordinates put every atom but H within 0.10 Å of its measured place, and every H within 0.24 Å. A measured place of H is often rough, above all where it was found with X-rays, which hardly see H and put it too near the atom that it is bonded to."], "notes_on_the_results": {"notes": ["DFT reaches this structure both by itself and after a learned potential has taken the relaxation's first steps. No distortion of lower symmetry was looked for, except any that an order of spins or orbitals brings, so the crystal may be unstable against one.", "Its volume ends 6% smaller than in the measured structure from which it began. The calculation leaves out thermal and zero-point expansion.", "The strongest bonds, judged by their lengths, form separate C₁₄H₁₀ and C₁₄H₄O₂F₄ groups, and the shortest contact between those is H–H at 2.31 Å. Between atoms other than H it is F–F at 2.86 Å.", "No moments survive from a start with parallel spins.", "The band gap is indirect, from the zone-boundary point k = (0, 0, 0.5) to the zone-boundary point k = (0, 0.5, 0). The least direct gap lies at the zone-boundary point k = (0, 0.5, 0). Here k is in the reciprocal axes of the conventional cell.", "In our tests on crystals of molecules, so narrow a gap in r²SCAN+rVV10 was typically 25 to 40% narrower than HSE06's, which may itself be too narrow."]}, "run_times": {"relaxation_and_ground_state": ["The learned potential PET-MAD, first guess at the structure, which DFT may not use (72 atoms): 54 s on 4 vCPUs (AMD EPYC).", "r²SCAN+rVV10 single point, 2 runs (72 atoms, 12 k-points, spin-polarised): 27 to 29 s each on 16 vCPUs (Intel Xeon).", "r²SCAN+rVV10 relaxation, 5 runs (72 atoms): from 19 s (12 k-points, 6 steps) to 2.2 min (36 k-points, 14 steps) on 16 vCPUs, summing to 4.6 min.", "r²SCAN+rVV10 single point with band energies, 2 runs (72 atoms, 18 k-points): 14 s (bands at 23 k-points) and 64 s (bands at 69 k-points) on 16 vCPUs.", "Together these used 1.9 vCPU-hours."]}}